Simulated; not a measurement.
{"formula": "YOs2", "space_group": "P6_3/mmc", "property": "relaxed structure and ground state", "method": {"name": "BLYP", "program": "dft", "in_general": "The crystal is relaxed with density functional theory in a plane-wave PAW code, using BLYP, a GGA functional, with spin. DFT starts from a learned potential's guess (PET-MAD or PET-OMat) where that lies near the starting structure, and from the starting structure too where the guess goes far. A few collinear magnetic orders are tried wherever a moment survives, and the relaxation keeps the starting symmetry unless such an order lowers it. All this is at 0 K, for perfectly ordered crystals, without zero-point energy, spin–orbit coupling, a Hubbard U or long-range dispersion forces."}, "structure": {"cell": {"a": 5.374, "c": 9.049}, "sites": [["Y", "4f", "1/3", "2/3", 0.0663], ["Os", "2a", 0, 0, 0], ["Os", "6h", 0.8283, 0.6566, 0.25]], "relaxed_in": "BLYP", "starting_structure": "a calculated one from the Materials Project", "before_relaxation": {"space_group": "P6_3/mmc", "cell": {"a": 5.278, "c": 8.931}, "sites": [["Y", "4f", "1/3", "2/3", 0.0657], ["Os", "2a", 0, 0, 0], ["Os", "6h", 0.8288, 0.6576, 0.25]]}}, "values": {"volume_Å3_per_atom": 18.86, "density_g_per_cm3": 13.77, "formation_energy_eV_per_atom": -0.437, "band_gap_eV": 0.0, "magnetic_order": "none"}, "notes_on_the_results": {"notes": ["Relaxed YOs₂: space group P6_3/mmc, 12 atoms in the primitive cell, 18.86 Å³ per atom, 13.77 g/cm³", "Neighbours: Y has 12 Os (9 at 3.16 and 3 at 3.23 Å) and 4 Y (1 at 3.32 and 3 at 3.33 Å). Os1 has 6 Os at 2.77 Å and 6 Y at 3.16 Å [icosahedron]. Os2 has 6 Os (2 at 2.61 and 4 at 2.77 Å) and 6 Y (4 at 3.16 and 2 at 3.23 Å) [icosahedron].", "Formation energy: −0.437 eV per atom, from hcp Y (space group P6_3/mmc) and hcp Os (space group P6_3/mmc).", "Magnetism: no moments. No lower state came from starting with parallel or opposed spins.", "Band gap (BLYP): none, so it is a metal. The density of states at the Fermi level, averaged over about 0.1 eV, is 1.15 per eV per atom."]}, "run_times": {"this_calculation": ["BLYP single point, 15 runs (12 atoms): from 7 s (196 k-points, light settings) to 54 s (196 k-points, spin-polarised, light settings) on 4 vCPUs, summing to 6.2 min.", "BLYP single point, 4 runs (spin-polarised, light settings): from 12 s (12 atoms, 196 k-points) to 24 s (24 atoms, 96 k-points) on 16 vCPUs, summing to 76 s.", "BLYP relaxation (12 atoms, 245 k-points, 6 steps): 41 s on 4 vCPUs (Intel Xeon).", "BLYP single point with band energies (12 atoms, 320 k-points, bands at 95 k-points): 43 s on 4 vCPUs (Intel Xeon).", "Together these used 51 vCPU-minutes."]}}